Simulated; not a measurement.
{"property": "adsorption energy", "adsorbate": "SiH4", "adsorbate_name": "silane", "adsorbate_formula": "H4Si", "surface": "bare tetragonal W₂N(001), of the β-Mo₂N type", "series": ["Adsorption of the hydrides of Si, P, S and Cl on bare tetragonal W₂N(001), of the β-Mo₂N type, changing the element", "Adsorption of the chlorosilanes on bare tetragonal W₂N(001), of the β-Mo₂N type, changing the number of Cl", "Adsorption of SiH4 on the bare (100) faces of cubic nitrides and carbides, changing the compound"], "definition": "The energy of the slab with one adsorbate, less those of the relaxed clean slab and the free adsorbate, so that a negative one means binding. It has no zero-point, thermal or spin–orbit term.", "method": "Plane-wave PAW DFT, with a dipole correction and Gaussian smearing of 0.2 eV, extrapolated to none. r²SCAN+rVV10 relaxed the slabs at a cutoff of 570 eV with a shifted 2×2 mesh, and their energies are single points with a Γ-centred 3×3 mesh. rev-vdW-DF2, vdW-DF2 and RPBE each relaxed the lowest structure and its references again, with no search of its own (so a looser form may be lower in it) and with the slab scaled to its own lattice, at 510 eV (570 for vdW-DF2). The free adsorbate is in a box, at Γ with 0.01 eV of smearing. The DFT code's cutoffs are the middle of a smooth edge, and its single points have its search for lower electronic states. The slab's runs have no spin.", "slab": "The slab was cut from the bulk crystal, with 4 atomic layers. The lowest 2 are held at the bulk's places. The best arrangements from annealing with the learned potential PET-MAD-S were at most 0.01 eV lower in DFT. Its cell has 64 W and 32 N, and one adsorbate on one side, which is 0.68 per nm².", "search": "The learned potential PET-MAD with D3 and another learned potential proposed poses from 208 starts and 48 further moves. DFT took a few steps in 8 trials, and went on to relax 3. The search was for the whole molecule, and didn't look for its reactions, whose products may lie much lower. Starts were put in contact, so a barrier may lie between the gas and a structure here.", "known_errors": "Against 5 measured energies of small molecules on RuO₂, IrO₂ and TiN, r²SCAN+rVV10 failed our check. It missed them by 0.47 eV on average (41% of their mean), mostly binding too strongly. The other methods' errors in the energies were 31% in rev-vdW-DF2, 17% in vdW-DF2 and 36% in RPBE. None of those adsorbates split or took the slab's atoms. Against the RPA on its own structures, on Cu, Ru, Mo and TiN, r²SCAN+rVV10 bound molecules more strongly by 0.42 eV on average (44%, in 38 cases), and atoms and radicals by 0.45 eV (12%, in 17). rev-vdW-DF2 did so by 21% and 13%. In 70 random cases, two searches that were at least as thorough as this one differed by over 0.05 eV in five (by up to 1.2 eV, or about 50%), and in a sixth only one of them found a minimum with the molecule whole. So a lower structure is missed in a few per cent or more. In 25 cases, 1.3 to 2 times the area moved the energy by 0.02 eV on average (1%), and 0.19 at most. On ten metallic faces two more held layers moved CO's and O's energies by 0.06 eV on average (2%), and by 0.13 at most.", "notes": ["This ordered crystal is a model of the cubic phase, whose N atoms are disordered.", "The energies here count from a higher, metastable form."], "outcome": "No start stayed whole when DFT relaxed it, even one that began with no bond to the surface, so there is no value for the whole adsorbate. The rest is for the lowest product of those starts or of the same at other sites, which needn't be the lowest that there is.", "energy_of_that_product_eV": {"r²SCAN+rVV10": -4.01, "rev-vdW-DF2": -3.53, "vdW-DF2": -2.61, "RPBE": -2.95}, "agreement": "The 4 functionals agree on the sign. They span 1.40 eV, or 35% of r²SCAN+rVV10's value.", "in_r²SCAN+rVV10": {"geometry": {"about": "A bond here is a distance within 0.4 Å of the sum of two covalent radii, or 0.3 Å with H.", "binding": "It is split into SiH (bonded to the surface's W) and 3 × H (bonded to the surface's W). Within the adsorbate 3 Si–H bonds opened.", "bonds_to_the_surface": {"adsorbate Si (which had bonds to 4 H) to surface W (which had 3 N among its neighbours)": {"ang": [2.5, 2.55], "bond_index_ICOBI": [0.52, 0.55]}, "adsorbate H (which had bonds to 1 Si) to surface W (which had 2 N among its neighbours)": {"ang": [1.75, 1.75], "bond_index_ICOBI": [0.57, 0.57]}, "adsorbate H (which had bonds to 1 Si) to surface W (which had 3 N among its neighbours)": {"ang": [1.75], "bond_index_ICOBI": [0.63]}, "adsorbate Si (which had bonds to 4 H) to surface W (which had 2 N among its neighbours)": {"ang": [2.62, 2.62], "bond_index_ICOBI": [0.37, 0.37]}}, "height_of_its_lowest_Si_over_the_outermost_N_and_W_ang": 1.41, "its_most_changed_bonds_free_and_adsorbed_ang": {"Si–H": [[1.481, 1.486]]}, "largest_move_in_the_slab_but_for_H_ang": {"N": 0.13}, "shortest_distance_to_its_periodic_images_ang": 9.02}, "rVV10's_term_within_the_whole_eV": -0.3, "bader_charges_e": {"net_on_the_adsorbate's_atoms": -0.95, "at_its_closest_bonds_before_and_after": {"adsorbate H (which had bonds to 1 Si)": [-0.69, -0.38], "surface W (which had 3 N among its neighbours)": [1.0, 1.05], "adsorbate Si (which had bonds to 4 H)": [2.77, 0.87], "surface W (which had 2 N among its neighbours)": [0.65, 0.88]}}, "dipole_of_the_free_adsorbate_debye": 0.0, "work_function_clean_and_covered_eV": [3.88, 4.13], "d_band_centre_of_the_clean_site_from_the_fermi_level_eV": {"W": -0.34}, "other_relaxed_structures": [{"binding": "It is split into SiH (bonded to the surface's W) and 3 × H (bonded to the surface's W). Within the adsorbate 3 Si–H bonds opened.", "energy_from_the_same_zero_eV": -3.95}], "structure": {"about": "In Å, from the slab's nearest atom, with z along the outward normal.", "cell_ang": [[12.103, 0.0, 0.0], [0.0, 12.103, 0.0], [0.0, 0.0, 23.0]], "adsorbate": ["Si 1.48 1.50 1.55", "H 1.52 1.46 3.04", "H 2.98 3.02 1.75", "H -0.10 3.09 1.84", "H -0.03 0.00 1.75"], "nearest_atoms_of_the_slab": ["W 0.00 0.00 0.00", "W 2.99 2.98 0.00", "W 0.04 2.95 0.10", "W 2.93 0.05 0.03", "N -1.62 1.49 0.19", "N 1.49 4.61 0.20", "N 4.61 1.47 0.21", "N 1.52 -1.62 0.22", "W 1.48 1.50 -1.78", "W -3.06 2.99 -0.10", "W 0.00 6.04 -0.10", "W -3.12 -0.07 0.01", "W 3.05 6.11 0.01", "W 6.09 3.04 0.00", "W -0.05 -3.10 0.00", "N -0.02 3.01 -2.05"]}}, "as_the_other_functionals_relaxed_it": {"rev-vdW-DF2": {"lattice_longer_by_percent": 0.4, "bond_from_its_Si_to_W_ang": 2.52}, "vdW-DF2": {"lattice_longer_by_percent": 2.9, "bond_from_its_H_to_W_ang": 1.76}, "RPBE": {"lattice_longer_by_percent": 1.2, "bond_from_its_Si_to_W_ang": 2.53}}, "orbital_levels_from_the_vacuum_eV": {"about": "An empty level within 1.2 eV of the vacuum is left out.", "r²SCAN+rVV10": {"free_adsorbate": {"highest_filled": -8.83}}}, "runs_below": "They are those on the slab with its adsorbate, and any that ran out of memory. The references' had like inputs, and are left out with their warnings. The first steps were stopped after six on purpose, which the DFT code can call a failure.", "run_times": ["relaxations with a learned potential, and not DFT (101 atoms): 26 s on one shared H100.", "search for poses with the learned potential PET-MAD-S 1.6.0 and D3 (101 atoms): 596 s on 16 vCPUs (Intel Xeon).", "r²SCAN+rVV10 first steps from several poses in the DFT code, 3 runs (101 atoms): 167 to 814 s each on 8 vCPUs (AMD EPYC).", "r²SCAN+rVV10 relaxation, 3 runs (101 atoms): 160 to 624 s each on 8 vCPUs (AMD EPYC).", "r²SCAN+rVV10 single point, 2 runs (101 atoms): 501 to 534 s each on 16 vCPUs (AMD EPYC, Intel Xeon).", "rev-vdW-DF2 relaxation (101 atoms): 161 s on 8 vCPUs (AMD EPYC).", "rev-vdW-DF2 single point (101 atoms): 61 s on 16 vCPUs (AMD EPYC).", "vdW-DF2 relaxation (101 atoms): 1,552 s on 8 vCPUs (Intel Xeon).", "vdW-DF2 single point (101 atoms): 139 s on 16 vCPUs (Intel Xeon).", "RPBE relaxation (101 atoms): 129 s on 8 vCPUs (AMD EPYC).", "RPBE single point (101 atoms): 156 s on 16 vCPUs (Intel Xeon)."]}